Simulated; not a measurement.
{"formula": "MgPdZnGa2", "space_group": "P2_1/m", "property": "electric field gradients and quadrupole couplings", "method": {"name": "r²SCAN", "program": "our DFT code", "known_error": "In our tests on 74 crystals, 83 quadrupole couplings of various elements lay typically 10% from the measured ones, and within 25% four times in five, though small ones can be far off."}, "notes": ["The gradients are for atoms at rest. Vzz is the tensor's principal value of largest size. A coupling is the size of eQVzz/h, for the isotope's tabulated quadrupole moment Q (Stone, IAEA, INDC(NDS)-0833, 2021). A site's number counts its element's sites in the structure's order.", "The gradient at Pd is what is left of large parts that cancel. In our repeats of gradients over 0.3 × 10²¹ V/m² that passed our other checks, our DFT code's and VASP's sizes differed by over a quarter at 3 of 36 sites of Pd and 12 of 55 of Pt."], "caution": "Some of these results are doubtful; see the notes after them.", "values": {"sites": {"Mg": {"Vzz_1e21_V_per_m2": 2.18, "asymmetry": 0.32, "isotope": "25Mg", "quadrupole_coupling_size_MHz": 10.5, "highest_NQR_line_MHz": 3.09}, "Pd": {"Vzz_1e21_V_per_m2": -2.27, "asymmetry": 0.05, "isotope": "105Pd", "quadrupole_coupling_size_MHz": 36.2, "highest_NQR_line_MHz": 10.9}, "Zn": {"Vzz_1e21_V_per_m2": -1.15, "asymmetry": 0.96, "isotope": "67Zn", "quadrupole_coupling_size_MHz": 3.38, "highest_NQR_line_MHz": 0.901}, "Ga1": {"Vzz_1e21_V_per_m2": 9.68, "asymmetry": 0.66, "Vzz_axis": "at 68° to its shortest bond (to Pd)", "isotope": "69Ga", "quadrupole_coupling_size_MHz": 40.0, "highest_NQR_line_MHz": 21.4}, "Ga2": {"Vzz_1e21_V_per_m2": -7.78, "asymmetry": 0.05, "Vzz_axis": "at 21° to its shortest bond (to Pd)", "isotope": "69Ga", "quadrupole_coupling_size_MHz": 32.2, "highest_NQR_line_MHz": 16.1}}}, "structure": {"cell": {"a": 4.951, "b": 4.349, "c": 8.082, "beta": 104.84}, "sites": [["Mg", "2e", -0.0095, 0.25, 0.2333], ["Pd", "2e", 0.8082, 0.25, 0.8843], ["Zn", "2e", 0.8616, 0.25, 0.5467], ["Ga", "2e", 0.3406, 0.25, 0.9716], ["Ga", "2e", 0.3968, 0.25, 0.6254]], "relaxed_in": "r²SCAN", "starting_structure": "a calculated one from the Alexandria database"}, "ground_state": {"method": "r²SCAN", "program": "our DFT code", "energy_above_hull_meV_per_atom": 41, "magnetic_order": "none"}, "notes_on_the_results": {"notes": ["By Löwdin's projections, Ga1's p orbital along the axis of Vzz holds 0.71 electrons, and the two across it 0.91 each on average; Ga2's p orbital along the axis of Vzz holds 1.10 electrons, and the two across it 0.84 each on average. These counts move charge from anions to cations, so they compare only between sites with like neighbours, and to about 0.03 electron. In our tests such counts followed large changes of a gradient, but not always those of about 10%.", "At Mg, Pd and Zn, a coarser mesh of k-points may change the gradient by up to a quarter, or by 0.04 × 10²¹ V/m² where it is small.", "Where the asymmetry is near 1, Vzz's sign and axis say little."]}, "run_times": {"this_property": ["Our DFT code, r²SCAN single point with electric field gradients, 2 runs (10 atoms): 21 s (1,080 k-points) and 53 s (2,400 k-points) on 16 vCPUs (AMD EPYC).", "Our DFT code, r²SCAN single point (10 atoms, 528 k-points): 18 s on 16 vCPUs (AMD EPYC).", "Together these used 25 vCPU-minutes."]}}